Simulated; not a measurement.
{"formula": "NaCoZr2F11", "space_group": "C2/m", "property": "effective masses", "method": {"name": "r²SCAN+U without spin–orbit coupling or phonons, as the bare bands' conductivity masses, averaged over each edge's carriers at 300 K", "program": "The DFT code and BoltzTraP2 26.3.1"}, "notes": ["A carrier's mass is the harmonic mean over directions.", "The distance to the next band is the least at one k-point, among the states within 0.1 eV of the edge.", "The masses are averaged over magnetic domains.", "The moments are held in their order, which a real crystal may have lost at 300 K. Another order, even of nearly the same energy, can halve or double a heavy mass.", "Values are capped at 50 mₑ. A heavier mass is only rough, and the interpolation's noise can make it far too light.", "These masses can depend strongly on the U, and with the same U two codes differed by a quarter in one of our tests. Real carriers in such a crystal may hop as small polarons, which are left out.", "The remaining notes are on the crystal's structure and ground state.", "In our tests on five chlorides and bromides, the gap in r²SCAN with a U was up to 1.5 eV too narrow. We have tested no fluoride, whose gap may be several eV too narrow.", "r²SCAN+U can choose the wrong magnetic order, or give one to a crystal that really has none."], "caution": "Some of these results are doubtful; see the notes after them.", "structure": {"cell": {"a": 9.134, "b": 6.704, "c": 7.792, "beta": 116.32}, "sites": [["Na", "2a", 0, 0, 0], ["Co", "2c", 0, 0, 0.5], ["Zr", "4i", 0.4943, 0, 0.7646], ["F", "2d", 0, 0.5, 0.5], ["F", "4g", 0, 0.328, 0], ["F", "4i", 0.2467, 0, 0.6502], ["F", "4i", 0.2672, 0, 0.1078], ["F", "8j", 0.0167, 0.2039, 0.3109]], "relaxed_in": "r²SCAN+U (U = 2.3 eV on Co)", "starting_structure": "a measured one from the Crystallography Open Database"}, "values": {"electron_mass_mₑ": 23, "electron_masses_by_direction_mₑ": {"at 5° from a": 13, "along b": 24, "at 5° from the normal to the ab plane": "over 50"}, "electron_density_of_states_mass_mₑ": 12, "effective_density_of_conduction_states_at_300_K_per_cm3": 1.1e+21, "distance_to_the_next_conduction_band_of_its_spin_eV": 0.56, "hole_mass_mₑ": "over 50", "hole_masses_by_direction_mₑ": {"at 2° from [10−1]": "over 50", "along b": "over 50", "at 8° from [101]": "over 50"}, "hole_density_of_states_mass_mₑ": 32, "effective_density_of_valence_states_at_300_K_per_cm3": 4.6e+21, "distance_to_the_next_valence_band_of_its_spin_eV": 0.0}, "ground_state": {"method": "r²SCAN+U", "program": "dft", "energy_above_hull_meV_per_atom": 6, "magnetic_order": "antiferromagnetic", "kind_of_order_is_decided_in_this_method": false}, "notes_on_the_results": {"notes": ["Electrons: 12.8 mₑ at 5° from a, 24.0 along b and 84 at 5° from the normal to the ab plane, with a harmonic mean of 22.8. Their density-of-states mass, with all bands and valleys, is 12.1 mₑ. At the edge's own wavevector, the next band of its spin lies 0.68 eV higher. Among the states within 0.1 eV of the edge, that vertical distance falls to about 0.56 eV.", "Holes: 160 mₑ at 2° from [10−1], 180 along b and 300 at 8° from [101], with a harmonic mean of 190. Their density-of-states mass, with all bands and valleys, is 32.4 mₑ. At the edge's own wavevector, the next band of its spin lies 0.04 eV lower. Among the states within 0.1 eV of the edge, that vertical distance falls to zero.", "The magnetic cell is twice as large as the crystal's primitive cell. That folds the bands, so the next band can be the same one, brought from another wavevector.", "The interpolation failed our checks on a uniform k-mesh of 140 points, so these masses are from one of 350, with any finer points near the band edges.", "The remaining notes are on the crystal's structure and ground state.", "The magnetic order is undecided, since the lowest states are too close to rank with confidence.", "The gap depends on the order: in r²SCAN+U and on the same k-points, another state, with a net moment of 3.0 μB per formula unit, has a gap that is 0.06 eV narrower."], "on_the_method": {"known_error": "We have no test on magnets or on bands as narrow as its electrons' and holes', whose masses depend strongly on the functional and the U, and whose real carriers often hop as small polarons."}}, "run_times": {"this_property": ["r²SCAN+U single point with band energies, 8 runs (30 atoms, 96 k-points, spin-polarised): from 44 s (bands at 71 k-points) to 2.1 min (bands at 320 k-points) on 16 vCPUs (AMD EPYC), summing to 11 min.", "BoltzTraP2, band interpolation and Boltzmann transport, 2 runs (30 atoms, 6 bands): 4 s (99 irreducible k-points) and 4 s (237 irreducible k-points) on 4 vCPUs (AMD EPYC).", "Together these used 2.9 vCPU-hours."]}}